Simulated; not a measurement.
{"formula": "Sr2P7I", "space_group": "P2_13", "property": "spin–orbit splittings at the band edges", "method": {"name": "r²SCAN with spin–orbit coupling", "program": "dft", "known_error": "In our tests on 11 semiconductors with no atom heavier than tellurium, r²SCAN's split-off energies were typically 5% under the measured ones (in Carrier and Wei, arXiv:cond-mat/0403409), while its gaps are usually too narrow, and its spin splittings have had only one test against measurement (Sakano et al., arXiv:1205.3005)."}, "notes": ["The bands, and so the gap, were made self-consistent with spin–orbit coupling, with no atom moved.", "Coordinates of k are in the reciprocal axes of the conventional cell.", "The remaining notes are on the crystal's structure and ground state.", "The gap in r²SCAN+rVV10 is typically 20 to 30% too narrow, by our tests."], "caution": "The crystal's structure or ground state is in some doubt; see the notes after the results.", "values": {"r²SCAN_gap_without_the_coupling_eV": 2.35, "r²SCAN_gap_with_the_coupling_eV": 2.33, "valence_top_at": "near k = (0.33, 0, 0)", "conduction_bottom_at": "Γ", "valence_spin_splitting_meV": 12, "conduction_spin_splitting_meV": 0, "conduction_spin_splitting_coefficient_α_eV_Å": "under 0.05"}, "structure": {"cell": {"a": 9.95}, "sites": [["Sr", "4a", 0.0982, 0.0982, 0.0982], ["Sr", "4a", 0.8454, 0.8454, 0.8454], ["P", "4a", 0.2796, 0.2796, 0.2796], ["P", "12b", 0.0294, 0.6433, 0.0424], ["P", "12b", 0.0363, 0.6431, 0.6894], ["I", "4a", 0.6508, 0.6508, 0.6508]], "relaxed_in": "r²SCAN+rVV10", "starting_structure": "a calculated one from the Materials Project"}, "ground_state": {"method": "r²SCAN+rVV10", "program": "dft", "energy_above_hull_meV_per_atom": 0, "magnetic_order": "none"}, "notes_on_the_results": {"notes": ["Without the coupling, neither edge is a threefold level that lies clear of the other bands, so no split-off energy is given.", "Spins at the valence edge: the band's two branches lie 12 meV apart. The edge lies 0.105 Å⁻¹ from X, where time reversal makes them meet, and 34 meV higher than the band there. That is more than the splitting, so the edge has been moved by something else, and no linear coefficient describes it.", "Spins at the conduction edge: the band's two branches lie within 1 meV of each other. Near Γ they have no splitting that is linear in k, or one with a coefficient under 0.05 eV Å. The fit gives about 0.006, which is too small to be resolved here.", "The remaining notes are on the crystal's structure and ground state.", "Learned potentials relaxed some other structures of this formula and put them higher, and DFT didn't calculate them, so one may still be lower."]}, "run_times": {"this_property": ["r²SCAN single point (40 atoms, 3×3×3 k-mesh): 36 s on 4 vCPUs (AMD EPYC).", "r²SCAN single point (40 atoms, 54 k-points): 21 s on 16 vCPUs (AMD EPYC).", "r²SCAN single point with band energies, 2 runs (40 atoms, 3×3×3 k-mesh): 36 s (bands at 16 k-points) and 39 s (bands at 19 k-points) on 16 vCPUs (AMD EPYC).", "r²SCAN+SOC single point with band energies (40 atoms, 3×3×3 k-mesh, with a search for the band edges over many further k-points): 3.6 min on 16 vCPUs (AMD EPYC).", "Together these used 86 vCPU-minutes."]}}